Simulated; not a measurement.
{"material": "amorphous Ti₀.₇Al₀.₃O₁.₃₅N₀.₃₄ on Si", "family": "amorphous insulators on silicon, germanium and other cubic channels", "design": {"channel": "Si", "host": "Ti", "guest": "Al", "share": 0.3, "nitrogen": 0.2}, "what": "one periodic stack of amorphous Ti₀.₇Al₀.₃O₁.₃₅N₀.₃₄ and Si(001), with two interfaces", "formula": "Al14Ti32N18O74Si88", "method": "A stack is periodic, with two abrupt interfaces on Si(001), and has no native oxide, interlayer, hydrogen or fixed charge. The insulator has just enough extra anions to take the electrons of the faces' cut bonds. The insulator was melted and quenched between the faces by the learned potential PET-MAD, with every mass set to 25 u, under restraints that keep the channel whole, its back bonds free of anions, the anions apart and the film unpolarised. Then r²SCAN relaxed it for up to about eight steps at one k-point, with the channel's inner planes held, and lined up the two sides by the potentials at their atoms. The insulator's edges are medians over 6 cells of the glass alone, which PET-MAD quenched and r²SCAN relaxed. They are from PBE0 with 1/ε∞ of exact exchange, in one snapshot of PET-MAD's zero-point and 300 K vibrations. The channel's edges are HSE06's at r²SCAN's lattice, with the valence edge raised as spin–orbit coupling raises r²SCAN's. The code is our DFT code, but for the channel's lattice and spin–orbit shift and the glass's ε∞, which are VASP's.", "check_against_measurements": {"summary": "This method failed its check, against internal photoemission from one group on 12 channels and photoemission from seven groups on silicon. Between channels, a change in the insulator's conduction edge over the channel's valence edge was 0.68 eV off (root mean square), where 0.5 was allowed and predicting no change gives 0.70. A change of insulator was 0.69 eV off for electrons, against 0.64, and 0.87 for holes, against 0.92. Without silica, both were about twice as far off as predicting no change. Against internal photoemission, the conduction edges of insulators other than silica lay 0.5 eV too low on silicon, on average, and 0.5 eV too high on germanium. Barriers for holes were 0.7 eV too high on average, and Al₂O₃'s and HfO₂'s on silicon 0.9 to 2.3 eV too high. Nine of the alloy channels weren't compared, SiGe among them. The channel's gap, which the barrier for electrons subtracts, is unchecked, as are the density, the permittivity and the bonds.", "properties": {}}, "caveats": ["The potential feels no long-range field, and it sets where the ions near the interface end up, and so the interface's dipole. Melting eight pairs again in r²SCAN moved their mean barriers by up to 0.7 eV, and the standard errors leave that out.", "A stack has a gap if r²SCAN gives it over 0.3 eV at its one k-point. The others are averaged in, and the mean is unsound if they are the majority.", "By our own rule, a cell is partly crystallised if its cations' strongest Bragg peak is over half a perfect crystal's. Glassy ones have 0.15 to 0.4 of it, and some lie between.", "The hybrid's gaps of these glasses can miss those of real films by about 2 eV either way. Silica's is 9.9 eV against a measured 8.9 (Afanas'ev and Stesmans, 2000)."], "against_photoemission": "This very pair wasn't compared. In the check's TiO₂ on Si, the barrier for holes is 1.13 eV above one group's measured value. Nitrogen moves the valence edge, and this design may miss by another amount.", "this_stack": {"electron_barrier_ev": null, "hole_barrier_ev": null, "r2scan_gap_at_one_k_point_ev": 0.273}, "mean_of_all_stacks": {"electron_barrier_ev": null, "hole_barrier_ev": null, "percent_with_a_gap": 0.0}, "partly_crystallised": false, "strongest_bragg_peak_of_the_cations": 0.21, "mean_atom_of_the_channel_faces": {"bonds_to_insulator_anions": 2.0, "bonds_to_insulator_cations": 0.062, "bonds_along_the_face": 0.0, "share_with_under_four_bonds": 0.0}, "largest_force_left_ev_angstrom": 0.061, "quench_ps": 14.1, "structure_from_learned_potential": {"lattice_angstrom": [[10.88, 0.0, 0.0], [0.0, 10.88, 0.0], [0.0, 0.0, 30.377]], "sites_fractional": [["Si", 0.0208, 0.0182, 0.447], ["Si", 0.2254, 0.2141, 0.4501], ["Si", 0.9823, 0.4832, 0.4434], ["Si", 0.2635, 0.7788, 0.4421], ["Si", 0.4879, 0.9748, 0.4507], ["Si", 0.7602, 0.2895, 0.4497], ["Si", 0.508, 0.5189, 0.4563], ["Si", 0.7351, 0.7114, 0.4494], ["Si", 0.1299, 0.3677, 0.4051], ["Si", 0.3744, 0.1159, 0.4044], ["Si", 0.1261, 0.8877, 0.3977], ["Si", 0.3713, 0.6209, 0.4061], ["Si", 0.6121, 0.3818, 0.4049], ["Si", 0.8665, 0.1275, 0.4083], ["Si", 0.6315, 0.8685, 0.407], ["Si", 0.875, 0.623, 0.3995], ["Si", 0.9967, 0.2475, 0.3604], ["Si", 0.2556, 0.0038, 0.3551], ["Si", 0.0007, 0.7525, 0.3574], ["Si", 0.2495, 0.4973, 0.3598], ["Si", 0.4963, 0.2482, 0.3601], ["Si", 0.7495, 0.9995, 0.361], ["Si", 0.5001, 0.7479, 0.3605], ["Si", 0.7445, 0.4972, 0.3576], ["Si", 0.125, 0.125, 0.3134], ["Si", 0.375, 0.375, 0.3134], ["Si", 0.125, 0.625, 0.3134], ["Si", 0.375, 0.875, 0.3134], ["Si", 0.625, 0.125, 0.3134], ["Si", 0.875, 0.375, 0.3134], ["Si", 0.625, 0.625, 0.3134], ["Si", 0.875, 0.875, 0.3134], ["Si", 0.0, 0.0, 0.2686], ["Si", 0.25, 0.25, 0.2686], ["Si", 0.0, 0.5, 0.2686], ["Si", 0.25, 0.75, 0.2686], ["Si", 0.5, 0.0, 0.2686], ["Si", 0.75, 0.25, 0.2686], ["Si", 0.5, 0.5, 0.2686], ["Si", 0.75, 0.75, 0.2686], ["Si", 0.125, 0.375, 0.2238], ["Si", 0.375, 0.125, 0.2238], ["Si", 0.125, 0.875, 0.2238], ["Si", 0.375, 0.625, 0.2238], ["Si", 0.625, 0.375, 0.2238], ["Si", 0.875, 0.125, 0.2238], ["Si", 0.625, 0.875, 0.2238], ["Si", 0.875, 0.625, 0.2238], ["Si", 0.0, 0.25, 0.1791], ["Si", 0.25, 0.0, 0.1791], ["Si", 0.0, 0.75, 0.1791], ["Si", 0.25, 0.5, 0.1791], ["Si", 0.5, 0.25, 0.1791], ["Si", 0.75, 0.0, 0.1791], ["Si", 0.5, 0.75, 0.1791], ["Si", 0.75, 0.5, 0.1791], ["Si", 0.125, 0.125, 0.1343], ["Si", 0.375, 0.375, 0.1343], ["Si", 0.125, 0.625, 0.1343], ["Si", 0.375, 0.875, 0.1343], ["Si", 0.625, 0.125, 0.1343], ["Si", 0.875, 0.375, 0.1343], ["Si", 0.625, 0.625, 0.1343], ["Si", 0.875, 0.875, 0.1343], ["Si", 0.9986, 0.9994, 0.0892], ["Si", 0.2514, 0.2455, 0.0893], ["Si", 0.9951, 0.5028, 0.0882], ["Si", 0.2473, 0.7542, 0.088], ["Si", 0.4987, 0.0027, 0.0862], ["Si", 0.7472, 0.2536, 0.0875], ["Si", 0.4973, 0.508, 0.0907], ["Si", 0.7477, 0.7539, 0.0891], ["Si", 0.1206, 0.3697, 0.0472], ["Si", 0.3721, 0.1262, 0.0388], ["Si", 0.1223, 0.8775, 0.0415], ["Si", 0.3798, 0.636, 0.0442], ["Si", 0.6219, 0.3912, 0.0449], ["Si", 0.8704, 0.1202, 0.0445], ["Si", 0.6316, 0.8818, 0.042], ["Si", 0.8679, 0.6301, 0.0424], ["Si", 0.0086, 0.2302, 0.0015], ["Si", 0.2169, 0.0238, 0.9935], ["Si", 0.9744, 0.7722, 0.9979], ["Si", 0.2676, 0.482, 0.0084], ["Si", 0.477, 0.2897, 0.0017], ["Si", 0.7742, 0.9836, 0.9924], ["Si", 0.5143, 0.7535, 0.9961], ["Si", 0.7153, 0.5402, 0.9959], ["O", 0.4129, 0.2979, 0.7367], ["Ti", 0.3469, 0.3651, 0.5375], ["O", 0.1929, 0.7564, 0.4912], ["Ti", 0.086, 0.7828, 0.607], ["O", 0.6602, 0.6193, 0.5618], ["Al", 0.2647, 0.9971, 0.8067], ["O", 0.4721, 0.2558, 0.5656], ["Ti", 0.2161, 0.6722, 0.718], ["O", 0.2213, 0.7255, 0.7786], ["O", 0.7122, 0.0487, 0.9502], ["O", 0.6202, 0.4835, 0.7686], ["Al", 0.9191, 0.6882, 0.7428], ["Ti", 0.6517, 0.1515, 0.6942], ["N", 0.5355, 0.0347, 0.4995], ["Ti", 0.0327, 0.446, 0.5462], ["Ti", 0.7022, 0.5829, 0.8968], ["Al", 0.6811, 0.8286, 0.8462], ["O", 0.5417, 0.8511, 0.8741], ["O", 0.7207, 0.2714, 0.8926], ["Ti", 0.7802, 0.5229, 0.6198], ["O", 0.6259, 0.7245, 0.8056], ["N", 0.4637, 0.0129, 0.5842], ["Ti", 0.382, 0.1637, 0.6221], ["O", 0.9353, 0.2207, 0.6325], ["Ti", 0.1193, 0.581, 0.9178], ["Ti", 0.9071, 0.1682, 0.5777], ["N", 0.8771, 0.8772, 0.9722], ["Ti", 0.4934, 0.6053, 0.5559], ["Al", 0.4723, 0.204, 0.7772], ["O", 0.8644, 0.5335, 0.7517], ["O", 0.1011, 0.0199, 0.8026], ["O", 0.858, 0.4572, 0.6685], ["Al", 0.3788, 0.898, 0.6189], ["N", 0.4536, 0.4872, 0.5086], ["N", 0.9868, 0.7564, 0.5566], ["O", 0.9785, 0.2921, 0.7251], ["N", 0.2015, 0.4403, 0.5644], ["O", 0.6933, 0.2912, 0.497], ["O", 0.5986, 0.1127, 0.7554], ["O", 0.3615, 0.1275, 0.8109], ["Al", 0.9161, 0.8215, 0.9162], ["O", 0.9867, 0.8843, 0.638], ["Ti", 0.7443, 0.1031, 0.793], ["O", 0.3098, 0.5613, 0.6801], ["O", 0.4256, 0.7478, 0.5403], ["O", 0.0464, 0.4342, 0.897], ["O", 0.3805, 0.8638, 0.4595], ["O", 0.1906, 0.5453, 0.9685], ["Ti", 0.7877, 0.7383, 0.5634], ["Al", 0.6213, 0.0068, 0.5557], ["O", 0.9177, 0.5032, 0.5824], ["O", 0.2427, 0.843, 0.5881], ["Ti", 0.1987, 0.6318, 0.825], ["O", 0.066, 0.6884, 0.8677], ["Al", 0.4115, 0.2044, 0.8611], ["O", 0.1904, 0.441, 0.7432], ["O", 0.3061, 0.9555, 0.753], ["O", 0.3156, 0.0218, 0.6538], ["Al", 0.1494, 0.104, 0.5348], ["O", 0.8077, 0.6902, 0.6203], ["O", 0.2581, 0.1675, 0.5763], ["Ti", 0.2727, 0.3219, 0.7077], ["O", 0.7065, 0.8747, 0.5617], ["O", 0.4195, 0.5447, 0.6068], ["O", 0.2671, 0.5896, 0.8854], ["O", 0.2383, 0.9705, 0.9429], ["Ti", 0.9378, 0.9341, 0.8182], ["O", 0.9804, 0.2905, 0.5416], ["O", 0.8755, 0.3848, 0.4555], ["O", 0.022, 0.549, 0.4912], ["N", 0.7319, 0.1345, 0.5678], ["Ti", 0.916, 0.642, 0.8393], ["O", 0.6112, 0.645, 0.9765], ["N", 0.9292, 0.2872, 0.9588], ["O", 0.132, 0.6292, 0.6232], ["Al", 0.6234, 0.159, 0.9241], ["O", 0.2775, 0.9338, 0.861], ["Ti", 0.4727, 0.6265, 0.6669], ["O", 0.6211, 0.6202, 0.4619], ["O", 0.4612, 0.7751, 0.6431], ["O", 0.3335, 0.3091, 0.6495], ["Ti", 0.4029, 0.0996, 0.5326], ["O", 0.0584, 0.6441, 0.7179], ["Ti", 0.0519, 0.1557, 0.7605], ["Ti", 0.0392, 0.4176, 0.7655], ["Al", 0.9716, 0.3384, 0.6682], ["Al", 0.2937, 0.8343, 0.5307], ["O", 0.8186, 0.7218, 0.4948], ["Ti", 0.8676, 0.374, 0.9168], ["Ti", 0.2259, 0.4906, 0.6251], ["O", 0.1213, 0.3955, 0.6586], ["O", 0.2188, 0.814, 0.6862], ["Ti", 0.5212, 0.6161, 0.7817], ["N", 0.7994, 0.4963, 0.856], ["O", 0.4545, 0.8366, 0.9574], ["O", 0.533, 0.1573, 0.6557], ["O", 0.5574, 0.2633, 0.9592], ["N", 0.7738, 0.5013, 0.9452], ["N", 0.3104, 0.3392, 0.8684], ["N", 0.9232, 0.7707, 0.7977], ["Ti", 0.6822, 0.3626, 0.8424], ["O", 0.8514, 0.8033, 0.7114], ["O", 0.709, 0.3039, 0.7085], ["Ti", 0.2208, 0.9784, 0.7047], ["O", 0.6972, 0.3914, 0.5935], ["O", 0.0507, 0.0011, 0.7126], ["O", 0.0187, 0.7141, 0.9476], ["O", 0.5551, 0.498, 0.8746], ["O", 0.375, 0.5679, 0.8144], ["O", 0.1356, 0.1532, 0.8844], ["Ti", 0.4273, 0.9315, 0.9045], ["Ti", 0.1438, 0.3044, 0.8643], ["N", 0.4824, 0.0926, 0.8982], ["N", 0.1104, 0.1249, 0.4729], ["Ti", 0.9061, 0.9386, 0.6863], ["O", 0.4652, 0.6664, 0.7286], ["O", 0.5318, 0.2744, 0.8261], ["O", 0.1983, 0.1741, 0.7232], ["O", 0.6351, 0.5487, 0.6736], ["O", 0.7716, 0.0434, 0.6805], ["N", 0.3115, 0.2535, 0.4951], ["O", 0.9786, 0.904, 0.4786], ["O", 0.003, 0.9259, 0.8814], ["O", 0.1133, 0.1305, 0.9849], ["O", 0.3674, 0.3864, 0.9867], ["Ti", 0.9996, 0.7454, 0.4994], ["Al", 0.1507, 0.9952, 0.8939], ["O", 0.7722, 0.2638, 0.8064], ["Ti", 0.6486, 0.2768, 0.5555], ["N", 0.8, 0.7357, 0.8814], ["Ti", 0.7246, 0.4656, 0.7186], ["O", 0.8933, 0.0636, 0.7699], ["O", 0.0173, 0.0542, 0.562], ["N", 0.0756, 0.2817, 0.8026], ["Al", 0.3915, 0.4868, 0.8662], ["N", 0.7664, 0.9731, 0.832], ["O", 0.2687, 0.9923, 0.5204], ["O", 0.0612, 0.5403, 0.8098]]}, "structure_after_r2scan": {"lattice_angstrom": [[10.88, 0.0, 0.0], [0.0, 10.88, 0.0], [0.0, 0.0, 30.377]], "sites_fractional": [["Si", 0.0238, 0.0163, 0.4458], ["Si", 0.2257, 0.2138, 0.4501], ["Si", 0.9835, 0.48, 0.4431], ["Si", 0.2651, 0.7778, 0.4415], ["Si", 0.4876, 0.9731, 0.4504], ["Si", 0.7657, 0.2879, 0.4489], ["Si", 0.5119, 0.5203, 0.4543], ["Si", 0.7362, 0.7108, 0.4484], ["Si", 0.1312, 0.367, 0.4047], ["Si", 0.3766, 0.1168, 0.4053], ["Si", 0.1287, 0.8868, 0.3971], ["Si", 0.3721, 0.6206, 0.4057], ["Si", 0.6178, 0.3813, 0.4048], ["Si", 0.8682, 0.1254, 0.4084], ["Si", 0.6325, 0.8686, 0.4072], ["Si", 0.8757, 0.6208, 0.3994], ["Si", 0.9968, 0.2466, 0.3601], ["Si", 0.2576, 0.0051, 0.355], ["Si", 0.0013, 0.7521, 0.3573], ["Si", 0.2494, 0.4975, 0.3592], ["Si", 0.4982, 0.2489, 0.3601], ["Si", 0.7497, 0.0, 0.3605], ["Si", 0.5007, 0.7484, 0.3602], ["Si", 0.7453, 0.497, 0.3568], ["Si", 0.125, 0.125, 0.3134], ["Si", 0.375, 0.375, 0.3134], ["Si", 0.125, 0.625, 0.3134], ["Si", 0.375, 0.875, 0.3134], ["Si", 0.625, 0.125, 0.3134], ["Si", 0.875, 0.375, 0.3134], ["Si", 0.625, 0.625, 0.3134], ["Si", 0.875, 0.875, 0.3134], ["Si", 0.0, 0.0, 0.2686], ["Si", 0.25, 0.25, 0.2686], ["Si", 0.0, 0.5, 0.2686], ["Si", 0.25, 0.75, 0.2686], ["Si", 0.5, 0.0, 0.2686], ["Si", 0.75, 0.25, 0.2686], ["Si", 0.5, 0.5, 0.2686], ["Si", 0.75, 0.75, 0.2686], ["Si", 0.125, 0.375, 0.2238], ["Si", 0.375, 0.125, 0.2238], ["Si", 0.125, 0.875, 0.2238], ["Si", 0.375, 0.625, 0.2238], ["Si", 0.625, 0.375, 0.2238], ["Si", 0.875, 0.125, 0.2238], ["Si", 0.625, 0.875, 0.2238], ["Si", 0.875, 0.625, 0.2238], ["Si", 0.0, 0.25, 0.1791], ["Si", 0.25, 0.0, 0.1791], ["Si", 0.0, 0.75, 0.1791], ["Si", 0.25, 0.5, 0.1791], ["Si", 0.5, 0.25, 0.1791], ["Si", 0.75, 0.0, 0.1791], ["Si", 0.5, 0.75, 0.1791], ["Si", 0.75, 0.5, 0.1791], ["Si", 0.125, 0.125, 0.1343], ["Si", 0.375, 0.375, 0.1343], ["Si", 0.125, 0.625, 0.1343], ["Si", 0.375, 0.875, 0.1343], ["Si", 0.625, 0.125, 0.1343], ["Si", 0.875, 0.375, 0.1343], ["Si", 0.625, 0.625, 0.1343], ["Si", 0.875, 0.875, 0.1343], ["Si", 0.9998, 0.9973, 0.0895], ["Si", 0.2532, 0.2436, 0.0899], ["Si", 0.9962, 0.5018, 0.0892], ["Si", 0.2485, 0.7529, 0.0884], ["Si", 0.5, 0.0011, 0.0867], ["Si", 0.7485, 0.2519, 0.088], ["Si", 0.4992, 0.5063, 0.0907], ["Si", 0.7493, 0.752, 0.0894], ["Si", 0.1217, 0.3687, 0.0491], ["Si", 0.3736, 0.1235, 0.0392], ["Si", 0.1234, 0.8747, 0.0416], ["Si", 0.38, 0.6343, 0.0446], ["Si", 0.6244, 0.388, 0.0449], ["Si", 0.8711, 0.1172, 0.0451], ["Si", 0.6323, 0.8791, 0.0426], ["Si", 0.8702, 0.627, 0.0428], ["Si", 0.0125, 0.2288, 0.0046], ["Si", 0.2171, 0.0226, 0.9948], ["Si", 0.9755, 0.7689, 0.9985], ["Si", 0.2685, 0.4788, 0.0104], ["Si", 0.4773, 0.2875, 0.0028], ["Si", 0.7762, 0.9784, 0.9942], ["Si", 0.5162, 0.7492, 0.9975], ["Si", 0.7175, 0.5379, 0.9969], ["O", 0.4339, 0.2821, 0.7371], ["Ti", 0.3541, 0.369, 0.5376], ["O", 0.1959, 0.7546, 0.491], ["Ti", 0.0859, 0.7906, 0.6037], ["O", 0.6775, 0.6109, 0.5589], ["Al", 0.2723, 0.9872, 0.8073], ["O", 0.4741, 0.2552, 0.5647], ["Ti", 0.2392, 0.6686, 0.7199], ["O", 0.2321, 0.7246, 0.7827], ["O", 0.7124, 0.045, 0.9527], ["O", 0.6176, 0.4868, 0.7658], ["Al", 0.9361, 0.6805, 0.7416], ["Ti", 0.6532, 0.1506, 0.6957], ["N", 0.5341, 0.0315, 0.5002], ["Ti", 0.0492, 0.4311, 0.5422], ["Ti", 0.7065, 0.5767, 0.8967], ["Al", 0.682, 0.8206, 0.8449], ["O", 0.5474, 0.8442, 0.8753], ["O", 0.7246, 0.2633, 0.8956], ["Ti", 0.797, 0.515, 0.6141], ["O", 0.6177, 0.722, 0.8041], ["N", 0.4658, 0.0151, 0.5838], ["Ti", 0.3849, 0.1564, 0.6203], ["O", 0.9359, 0.2033, 0.6337], ["Ti", 0.1202, 0.5747, 0.9193], ["Ti", 0.9145, 0.1536, 0.578], ["N", 0.8779, 0.8722, 0.9726], ["Ti", 0.5089, 0.6086, 0.5516], ["Al", 0.4822, 0.1911, 0.7799], ["O", 0.8659, 0.5331, 0.7493], ["O", 0.1101, 0.013, 0.8027], ["O", 0.8557, 0.4473, 0.6657], ["Al", 0.3829, 0.8949, 0.6165], ["N", 0.4575, 0.4861, 0.5072], ["N", 0.9887, 0.7558, 0.5544], ["O", 0.9897, 0.2884, 0.7249], ["N", 0.2086, 0.4469, 0.565], ["O", 0.6924, 0.2834, 0.4955], ["O", 0.6059, 0.1024, 0.7571], ["O", 0.368, 0.1185, 0.8127], ["Al", 0.9172, 0.8165, 0.9164], ["O", 0.9895, 0.8918, 0.636], ["Ti", 0.754, 0.0926, 0.792], ["O", 0.3093, 0.5637, 0.6727], ["O", 0.4343, 0.7517, 0.5403], ["O", 0.0496, 0.4272, 0.8976], ["O", 0.3794, 0.8636, 0.4623], ["O", 0.1883, 0.5389, 0.9701], ["Ti", 0.7938, 0.7381, 0.561], ["Al", 0.6209, 0.0023, 0.5545], ["O", 0.9347, 0.4817, 0.5796], ["O", 0.2481, 0.8396, 0.5861], ["Ti", 0.2045, 0.6259, 0.8266], ["O", 0.0676, 0.6781, 0.8681], ["Al", 0.4138, 0.1969, 0.863], ["O", 0.2161, 0.4306, 0.7418], ["O", 0.3172, 0.949, 0.7535], ["O", 0.3213, 0.0134, 0.6538], ["Al", 0.1415, 0.12, 0.5347], ["O", 0.8254, 0.6801, 0.6169], ["O", 0.2589, 0.1648, 0.5786], ["Ti", 0.2934, 0.3055, 0.7092], ["O", 0.7039, 0.8692, 0.5632], ["O", 0.45, 0.5499, 0.6039], ["O", 0.2704, 0.5829, 0.8871], ["O", 0.2379, 0.9686, 0.9442], ["Ti", 0.9477, 0.9262, 0.8178], ["O", 0.0217, 0.2633, 0.5432], ["O", 0.8808, 0.3813, 0.4604], ["O", 0.0315, 0.5444, 0.4903], ["N", 0.7379, 0.1276, 0.5666], ["Ti", 0.9204, 0.6344, 0.8388], ["O", 0.6137, 0.6417, 0.9778], ["N", 0.931, 0.2895, 0.9627], ["O", 0.1163, 0.6377, 0.6239], ["Al", 0.6236, 0.1533, 0.9269], ["O", 0.2816, 0.9266, 0.8622], ["Ti", 0.4754, 0.6227, 0.6615], ["O", 0.6207, 0.6242, 0.4642], ["O", 0.4654, 0.7769, 0.6435], ["O", 0.3365, 0.3006, 0.6514], ["Ti", 0.399, 0.1011, 0.5305], ["O", 0.0802, 0.6216, 0.7247], ["Ti", 0.0617, 0.1527, 0.7609], ["Ti", 0.0609, 0.4181, 0.7615], ["Al", 0.9666, 0.327, 0.6678], ["Al", 0.3013, 0.838, 0.5277], ["O", 0.8217, 0.7228, 0.4937], ["Ti", 0.871, 0.369, 0.9192], ["Ti", 0.205, 0.4973, 0.6267], ["O", 0.1092, 0.3947, 0.6562], ["O", 0.22, 0.8072, 0.6896], ["Ti", 0.5147, 0.6122, 0.7797], ["N", 0.8026, 0.4879, 0.8567], ["O", 0.455, 0.8301, 0.9582], ["O", 0.5396, 0.155, 0.6558], ["O", 0.5541, 0.2614, 0.9592], ["N", 0.7788, 0.4996, 0.9461], ["N", 0.3134, 0.3322, 0.8701], ["N", 0.9348, 0.7622, 0.7975], ["Ti", 0.6865, 0.3503, 0.8456], ["O", 0.8745, 0.7986, 0.7104], ["O", 0.7131, 0.3016, 0.7107], ["Ti", 0.2304, 0.9744, 0.7054], ["O", 0.7067, 0.3839, 0.5902], ["O", 0.0598, 0.9993, 0.7126], ["O", 0.0196, 0.7086, 0.948], ["O", 0.5587, 0.4901, 0.8775], ["O", 0.3789, 0.5574, 0.8161], ["O", 0.1356, 0.1478, 0.8835], ["Ti", 0.4315, 0.924, 0.9052], ["Ti", 0.1476, 0.2999, 0.8643], ["N", 0.4855, 0.0845, 0.8998], ["N", 0.1112, 0.124, 0.4718], ["Ti", 0.9157, 0.9394, 0.6863], ["O", 0.4378, 0.6569, 0.7286], ["O", 0.5353, 0.2679, 0.8285], ["O", 0.2117, 0.1624, 0.7251], ["O", 0.6339, 0.5533, 0.6751], ["O", 0.7768, 0.0414, 0.6864], ["N", 0.3047, 0.2554, 0.4976], ["O", 0.9822, 0.9032, 0.4785], ["O", 0.0075, 0.9184, 0.8814], ["O", 0.1161, 0.1314, 0.9859], ["O", 0.3674, 0.384, 0.9881], ["Ti", 0.004, 0.7447, 0.4971], ["Al", 0.1545, 0.9903, 0.8944], ["O", 0.7763, 0.2505, 0.81], ["Ti", 0.652, 0.2692, 0.5539], ["N", 0.8043, 0.7284, 0.8798], ["Ti", 0.7262, 0.4673, 0.7173], ["O", 0.9069, 0.0589, 0.7717], ["O", 0.0217, 0.0387, 0.5629], ["N", 0.0885, 0.2807, 0.8014], ["Al", 0.3959, 0.4803, 0.8682], ["N", 0.7734, 0.9621, 0.8304], ["O", 0.2666, 0.9981, 0.5208], ["O", 0.071, 0.5293, 0.8098]]}, "definitions": "The barrier for holes is the channel's valence edge less the insulator's, and that for electrons is the insulator's conduction edge less the channel's. By our own rule, the glass's valence edge passes over one filled level for every 20 anions, which in oxides usually puts it 0.2 to 0.7 eV under the highest, and with nitrogen can put it further. Its conduction edge passes over up to as many empty levels that are spread over fewer than ten atoms.", "notes_on_the_results": {"why_null": "Most of this design's stacks have no gap, so charge can cross their interfaces and pin the line-up. The mean barriers are left null, as are those of each stack with no gap."}, "run_times": ["r²SCAN and HSE06 on the channel's crystal in our DFT code (8 atoms): 26 s on 16 vCPUs (Intel Xeon).", "melt, quench and vibrations of the glass with PET-MAD, 6 runs (110 atoms): 1,560 to 2,005 s each on 4 vCPUs (AMD EPYC).", "r²SCAN relaxation of the glass in our DFT code, 6 runs (110 atoms): 157 to 852 s each on 16 vCPUs (AMD EPYC).", "levels of the glass in our DFT code, once with HSE06 and twice with dielectric-dependent PBE0, 6 runs (110 atoms): 272 to 704 s each on 16 vCPUs (AMD EPYC, Intel Xeon).", "melt and quench of the insulator on the channel with PET-MAD, 10 runs (226 atoms): 1,155 to 1,613 s each on 16 vCPUs (AMD EPYC).", "r²SCAN relaxation of the stack in our DFT code, 10 runs (226 atoms): 199 to 655 s each on 16 vCPUs (AMD EPYC, Intel Xeon)."]}